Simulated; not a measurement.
{"formula": "P4O10", "space_group": "R3c", "property": "relaxed structure and ground state", "method": {"name": "r²SCAN+D3", "program": "dft", "in_general": "The crystal is relaxed with density functional theory in a plane-wave PAW code, using r²SCAN+D3, with spin. That is r²SCAN, a meta-GGA functional, with the D3(BJ) correction for dispersion forces. DFT starts from a learned potential's guess (PET-MAD or PET-OMat) where that lies near the starting structure, and from the starting structure too where the guess goes far. A few collinear magnetic orders are tried wherever a moment survives, and the relaxation keeps the starting symmetry unless such an order lowers it. All this is at 0 K, for perfectly ordered crystals, without zero-point energy, spin–orbit coupling or a Hubbard U. D3 adds an attraction between pairs of atoms, whose strength goes by their elements and their numbers of neighbours. It is used with Becke–Johnson damping and without its three-body term. D4 has one, but its pair terms differ too, since they depend on charges and have other fitted numbers. In the binding between layers, chains or molecules, that difference outweighed the triples in about half of 38 crystals that we compared. For some elements the pairs' strength can change abruptly with the number of neighbours, which put steps of up to 75 meV per atom in the energies of their measured crystals as we scaled the cells. Such steps turned up with Cr, Mn, Fe, Co, Ni, Ge, Mo, Tc, Ru, Pd, In, Sn, W, Re, Tl and Pb, though seldom with some of them."}, "notes": ["Its formula, as written here, counts as 2 formula units."], "structure": {"cell": {"a": 9.974, "c": 13.412}, "sites": [["P", "6a", 0, 0, 0], ["P", "18b", 0.0064, 0.1654, 0.1711], ["O", "6a", 0, 0, 0.3929], ["O", "18b", 0.0079, 0.1481, 0.0525], ["O", "18b", 0.0116, 0.3039, 0.207], ["O", "18b", 0.1472, 0.0058, 0.7039]], "relaxed_in": "r²SCAN+D3", "starting_structure": "a measured one from the Crystallography Open Database", "before_relaxation": {"space_group": "R3c", "cell": {"a": 10.229, "c": 13.526}, "sites": [["P", "6a", 0, 0, 0], ["P", "18b", 0.0152, 0.1641, 0.1688], ["O", "6a", 0, 0, 0.3883], ["O", "18b", 0.0169, 0.1468, 0.0515], ["O", "18b", 0.0275, 0.2974, 0.207], ["O", "18b", 0.1417, 0.0169, 0.7004]]}}, "values": {"volume_Å3_per_atom": 13.76, "density_g_per_cm3": 2.45, "formation_energy_eV_per_atom": -2.085, "band_gap_eV": 6.54, "least_direct_gap_eV": 6.56, "magnetic_order": "none"}, "measured": ["Measured at an unlisted temperature: a = 10.229 Å and c = 13.526 Å (Cruickshank, Acta Crystallographica 17, 677, 1964; COD 2310555). The relaxed volume is 5.7% smaller. In the measured cell, the relaxed fractional coordinates put every atom within 0.21 Å of its measured place."], "notes_on_the_results": {"notes": ["Relaxed P₄O₁₀ (its formula unit is taken as P₂O₅): space group R3c, 28 atoms in the primitive cell, 13.76 Å³ per atom, 2.45 g/cm³", "Neighbours: P1 has 4 O (1 at 1.44 and 3 at 1.60 Å). P2 has 4 O (1 at 1.44 and 3 at 1.60 Å). O1 has 1 P at 1.44 Å. O2 has 2 P at 1.60 Å (122° apart). O3 has 1 P at 1.44 Å. O4 has 2 P at 1.60 Å (123° apart).", "The strongest bonds, judged by their lengths, form separate P₄O₁₀ groups, and the shortest contact between those is O–O at 2.91 Å.", "DFT ends in this structure both from the starting structure and from a learned potential's guess.", "Formation energy: −2.085 eV per atom, from black P (space group Cmce; measured enthalpies usually start from red P or else from white P, which lies higher) and O₂ molecules.", "Magnetism: no moments survive from a start with parallel spins.", "Band gap (r²SCAN+D3): 6.54 eV, indirect, from a point near k = (0.13, 0.47, 0.24) to Γ. The least direct gap is 6.56 eV, at Γ. Here k is in the reciprocal axes of the conventional cell."]}, "run_times": {"this_calculation": ["r²SCAN+D3 single point, 2 runs (28 atoms, 3×3×3 k-mesh, spin-polarised): 15 to 16 s each on 4 vCPUs (AMD EPYC).", "r²SCAN+D3 relaxation, 4 runs (28 atoms): from 5 s (3×3×3 k-mesh, 3 steps) to 7 s (108 k-points, 2 steps) on 16 vCPUs (AMD EPYC), summing to 26 s.", "r²SCAN+D3 single point with band energies, 2 runs (28 atoms, 32 k-points): 6 s (bands at 18 k-points) and 10 s (bands at 43 k-points) on 16 vCPUs (AMD EPYC).", "s-dftd3, D3 dispersion energies at several volumes (28 atoms): 1 s on 4 vCPUs (Intel Xeon).", "Together these used 13 vCPU-minutes."]}}